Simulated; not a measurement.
{"material": "amorphous Mg₃₅Si₃₀B₂₇Al₈ oxide", "nominal_atomic_percent": {"Al": 3.23, "B": 10.91, "Mg": 14.14, "O": 59.6, "Si": 12.12}, "how_its_cells_were_made": "The learned potential PET-MAD-S 1.6 cooled 6 melts of about 99 atoms (starting temperature 3900 to 4200 K) at 110 to 120 K/ps, with its pressure corrected to DFT's, to 45% of their starting temperature, and then to 300 K in a few ps. VASP, in r²SCAN+rVV10 without spin, then relaxed each glass's atoms and volume at 0 K. Springs kept the hot anions from pairing. So fast a quench leaves more disorder than a real glass has, and the composition may really crystallise or unmix.", "cell": "Number 2 of 6. One cell's values scatter about the glass's.", "atoms_in_the_cell": {"Al": 3, "B": 11, "Mg": 14, "O": 59, "Si": 12}, "structure": {"method": "A learned potential's quench, last relaxed in r²SCAN+rVV10 by our DFT code.", "cubic_cell_side_angstrom": 10.461, "positions_angstrom": {"Al": [[7.13, 8.35, 9.16], [2.17, 0.02, 4.2], [3.76, 7.25, 1.53]], "B": [[3.09, 5.18, 4.24], [4.83, 0.07, 7.34], [10.44, 0.13, 2.8], [7.05, 9.52, 4.34], [9.61, 10.02, 9.63], [2.71, 6.56, 8.44], [6.04, 2.75, 2.63], [9.72, 7.85, 6.4], [9.84, 6.65, 4.33], [7.08, 3.16, 0.3], [7.54, 7.89, 2.48]], "Mg": [[0.04, 7.86, 8.74], [0.77, 5.29, 3.05], [6.05, 3.39, 7.93], [1.08, 4.66, 6.09], [4.53, 2.51, 10.4], [2.01, 10.12, 0.48], [7.77, 6.01, 6.97], [5.86, 6.38, 3.89], [1.93, 9.2, 7.03], [3.39, 2.96, 3.36], [6.97, 1.17, 5.84], [10.04, 8.11, 1.6], [9.87, 0.23, 5.95], [7.44, 0.79, 8.82]], "O": [[6.15, 0.29, 7.38], [6.0, 9.55, 9.72], [2.6, 8.98, 5.06], [8.67, 9.23, 8.97], [1.87, 3.27, 9.4], [9.98, 6.79, 2.97], [2.12, 6.64, 1.85], [3.97, 1.11, 7.19], [4.32, 3.7, 8.76], [2.61, 6.38, 4.78], [7.03, 8.26, 3.75], [0.57, 2.03, 0.8], [6.55, 7.7, 7.57], [4.97, 6.19, 0.94], [0.42, 0.26, 4.11], [8.42, 2.89, 0.82], [5.77, 10.2, 4.32], [6.77, 3.6, 3.37], [2.3, 5.35, 7.65], [2.08, 4.23, 4.08], [10.4, 8.97, 6.77], [8.43, 3.08, 5.25], [1.43, 0.6, 6.66], [9.03, 0.7, 10.16], [9.36, 7.69, 5.08], [4.33, 4.91, 3.85], [6.63, 2.4, 9.57], [6.89, 4.56, 0.19], [8.23, 8.67, 1.7], [10.31, 5.5, 4.85], [0.68, 9.76, 1.98], [3.81, 0.64, 10.31], [7.86, 4.13, 7.58], [4.25, 7.7, 3.2], [4.8, 7.48, 5.64], [9.4, 6.93, 7.36], [1.9, 7.66, 8.14], [7.09, 6.55, 2.22], [2.55, 3.16, 6.82], [0.44, 9.7, 9.67], [4.24, 9.27, 7.41], [5.98, 2.92, 5.92], [3.64, 8.73, 0.57], [3.0, 2.97, 1.35], [7.25, 6.96, 10.08], [0.16, 7.03, 0.07], [8.58, 1.48, 7.19], [8.02, 10.18, 4.98], [4.15, 6.76, 8.17], [6.04, 2.66, 1.3], [3.32, 10.45, 2.88], [2.85, 1.57, 4.79], [5.59, 10.22, 1.68], [0.91, 4.62, 1.02], [5.09, 1.91, 3.24], [6.93, 5.42, 5.25], [10.43, 3.44, 7.0], [2.59, 6.07, 9.85], [9.39, 0.93, 2.38]], "Si": [[4.91, 0.27, 3.03], [1.64, 3.22, 0.53], [9.43, 1.69, 0.95], [1.41, 6.13, 0.46], [2.82, 3.92, 8.25], [8.91, 3.09, 6.87], [2.65, 1.61, 6.4], [3.52, 7.72, 4.63], [4.95, 7.77, 7.25], [6.55, 6.02, 0.7], [4.78, 9.88, 0.28], [6.98, 3.82, 5.0]]}}, "density": {"method": "The volume that VASP's r²SCAN+rVV10 gave after the learned potential's quench.", "known_error": "It was 4% from the measured density (root mean square) in 45 oxide glasses and dense films.", "g_per_cm3": 2.64}, "thermal_conductivity": {"method": "Calculated by the harmonic theory of Allen and Feldman, in r²SCAN+rVV10 without spin, by our plane-wave PAW DFT code. That relaxed the cell's atoms again at its volume, to 0.003 eV/Å, and found its force constants by perturbation theory, at 500 eV and Γ. They were interpolated to 4×4×4 wavevectors, with the long-ranged forces of the Born charges. A mode's diffusivity sums its couplings to the others by the heat flux, and we gave that sum's delta function a Gaussian's standard deviation of 1.5 meV, which is four spacings of the lower half of the modes. The modes have Bose–Einstein statistics, and the structure is frozen at every temperature. Anharmonicity, the long free paths of sound waves, any electrons' heat and a film's interfaces are left out.", "known_error": "It usually reads low, and it failed its check on films. For about 55 bulk oxide glasses at room temperature, it gave a median 0.8 of the measured value, and 0.65 to 1.1 for eight in ten. About a quarter of those were measured as diffusivities, which we multiplied by our own heat capacities. For 19 oxide and nitride films the median was 0.8 too, but that range was 0.5 to 1.6, and it predicted the changes between one laboratory's films no better than assuming none. In–Zn and In–Ga–Zn oxides read 0.45 to 0.75, and no oxide of Hf or Zr could be checked. Other temperatures are nearly unchecked, and the cold values can be much lower still, as Si₃N₄'s was at 100 K.", "at_300_k_w_per_m_k": 0.983, "along_x_y_and_z_at_300_k_w_per_m_k": [0.927, 1.09, 0.932], "by_temperature_w_per_m_k": {"100 K": 0.491, "150 K": 0.689, "200 K": 0.824, "250 K": 0.917, "300 K": 0.983, "400 K": 1.07, "500 K": 1.12, "600 K": 1.16}}, "dielectric_response": {"method": "Perturbation theory in r²SCAN+rVV10 by our DFT code, on a shifted 2×2×2 mesh, with the ions' part from the harmonic modes at Γ. One soft mode can dominate that part in a cell.", "known_error": "These weren't themselves checked against measurements. In 356 oxide cells both constants were a median 2% above those of a method in VASP, whose static constant erred by about 25% against measured oxides. That one was 1.6 to 1.8 times too high for five of nine films with much La or Zr, and only 0.4 to 0.6 of the four highest measured constants, those of Nb₂O₅, SrTa₂O₆, LaLuO₃ and a bismuth borate.", "electronic_dielectric_constant": 2.5, "static_dielectric_constant": 6.88, "mean_born_charges_e": {"Al": 2.74, "B": 2.15, "Mg": 2.04, "O": -1.66, "Si": 3.1}}, "run_times": ["r²SCAN+rVV10 relaxation, perturbation theory with a field and Allen–Feldman sums in our DFT code (99 atoms): 361 s on 16 vCPUs (AMD EPYC)."]}